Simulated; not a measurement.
{"series": "N adatoms on faces of Ir", "what_changes": "the face", "about": "These values are gathered from the members' own records, and the series may have further members that aren't given here. A pair of members is compared in the methods that have both. The methods disagree on it if two put it in opposite orders, each by more than any stated margin, and it's otherwise too close to tell if one is within that margin. Signs are counted likewise. A percentage is null where the mean size is within the margin. Agreement between methods doesn't show that they're right.", "quantities": [{"quantity": "barrier for hopping, in the easiest direction, in eV", "methods_and_checks": ["Plane-wave PAW in the DFT code. Sites and paths were searched on a learned potential that was corrected to each member's first method, and were converged in every semilocal one, while any hybrid's values are single points. A barrier for hopping is the highest saddle on the lowest route that was found from the adatom's lowest site to a copy of it, less that site's energy. On flat faces, mostly of metals, r²SCAN+rVV10's barriers have a median error of 26% against 87 measurements, which misses our mark of 20%."], "members": [{"member": "Ir(100)", "r²SCAN+rVV10": 0.218, "PBEsol": 0.282, "RPBE": 0.173}, {"member": "Ir(110)", "note": "Its own record lists a doubt.", "PBEsol": 1.198, "r²SCAN+rVV10": 1.082, "RPBE": 0.962}, {"member": "Ir(111)", "r²SCAN+rVV10": 0.734, "PBEsol": 0.745, "RPBE": 0.638}], "agreement": {"margin": 0.02, "all methods": {"on_each_member's_sign": {"agree": 3, "disagree": 0}, "on_each_pair's_order": {"agree": 3, "disagree": 0}}, "PBEsol against r²SCAN+rVV10": {"on_each_member's_sign": {"agree": 3, "disagree": 0}, "on_each_pair's_order": {"agree": 3, "disagree": 0}, "mean_difference": 0.0637, "mean_absolute_difference_as_percent_of_the_mean_size": 9.4, "mean_absolute_difference_in_changes_between_members_as_percent_of_their_mean_size": 12.2}, "RPBE against r²SCAN+rVV10": {"on_each_member's_sign": {"agree": 3, "disagree": 0}, "on_each_pair's_order": {"agree": 3, "disagree": 0}, "mean_difference": -0.087, "mean_absolute_difference_as_percent_of_the_mean_size": 12.8, "mean_absolute_difference_in_changes_between_members_as_percent_of_their_mean_size": 8.7}}}, {"quantity": "adsorption energy, in eV", "methods_and_checks": ["Plane-wave PAW in the DFT code. Sites and paths were searched on a learned potential that was corrected to each member's first method, and were converged in every semilocal one, while any hybrid's values are single points. An adsorption energy is from the clean slab and the free atom, and is negative where the atom binds. Against 26 measured adsorption energies of metal atoms, nearly all on metals, r²SCAN+rVV10's median error is 26% (0.53 eV; always guessing the measured median gives 15%), and it binds too strongly in 21. That misses our mark of 10%."], "members": [{"member": "Ir(100)", "r²SCAN+rVV10": -5.081, "PBEsol": -5.858, "RPBE": -4.868}, {"member": "Ir(110)", "note": "Its own record lists a doubt.", "PBEsol": -6.272, "r²SCAN+rVV10": -5.525, "RPBE": -5.432}, {"member": "Ir(111)", "r²SCAN+rVV10": -5.035, "PBEsol": -5.782, "RPBE": -4.882}], "agreement": {"margin": 0.02, "all methods": {"on_each_member's_sign": {"agree": 3, "disagree": 0}, "on_each_pair's_order": {"agree": 2, "disagree": 0, "too_close_to_tell": 1}}, "PBEsol against r²SCAN+rVV10": {"on_each_member's_sign": {"agree": 3, "disagree": 0}, "on_each_pair's_order": {"agree": 3, "disagree": 0}, "mean_difference": -0.757, "mean_absolute_difference_as_percent_of_the_mean_size": 14.5, "mean_absolute_difference_in_changes_between_members_as_percent_of_their_mean_size": 6.1}, "RPBE against r²SCAN+rVV10": {"on_each_member's_sign": {"agree": 3, "disagree": 0}, "on_each_pair's_order": {"agree": 2, "disagree": 0, "too_close_to_tell": 1}, "mean_difference": 0.153, "mean_absolute_difference_as_percent_of_the_mean_size": 2.9, "mean_absolute_difference_in_changes_between_members_as_percent_of_their_mean_size": 24.5}}}]}